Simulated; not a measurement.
{"material": "amorphous SiO₂/largely crystalline HfO₂ with an oxide layer of 75% Nd and 25% Sr", "family": "dipole layers between amorphous silica and largely crystalline hafnia", "design": {"dopant": "Nd", "codopant": "Sr", "share": 25}, "added_cations_1e14_per_cm2": {"Nd": 5.44, "Sr": 1.81}, "method": "Learned potentials made this structure. NEP89 quenched the two films, and PET-MAD relaxed them, and then, with every mass set to 25 u, melted the middle of the stack at 5000 K, held it at 3200 K for 4.5 ps, cooled it to 1400 K in 9 ps and then to 100 K, and relaxed it. r²SCAN in our DFT code at 500 eV (PAW, Γ point, dipole correction) then relaxed it for up to 12 steps, towards 0.12 eV/Å. Atoms tagged 0 stayed where the potentials put them, and those tagged 2 moved as one body. The undoped stacks' and crystalline oxides' values were calculated beforehand in our DFT code, with the same PAW files. A threshold shift is the vacuum step of a blank, which is the same stack with a layer of HfO₂, less this stack's. The learned potential is poor for open 4f shells, so it melted La in place of Nd, and only the DFT relaxation tells the two apart. There Nd is trivalent, with its 4f electrons held in the core, so their levels are left out of the gap.", "check_against_measurements": "This method missed its check: for six elements, differences between mean shifts were 0.32 V off, where 0.25 was allowed and predicting no change gives 0.44. That supports a large change's direction, and not its size. The other quantities are unchecked. No measured shift was compared for Nd. Measured with Sr alone, in other stacks: the most negative of five caps of unknown dose (Kirsch et al., Applied Physics Letters, 2008), whose shifts were 0.25 to 0.6 V in size (Sivasubramani et al., VLSI Symposium 2007).", "limits": "There is no silicon channel, gate metal or fixed charge, and the layer was put at the interface by hand. The potentials have no explicit long-range electrostatics. PET-MAD's energies favour large dipoles more than r²SCAN's do, so it probably exaggerates differences between layers. The slab's free faces can set its gap. The melt's height is fixed by an assumed volume for each oxide, which the added thickness mostly repeats.", "note": "This is one small glass. Its step scatters from glass to glass by 0.6 to 1.2 V, depending on the layer, so only the mean of many is a prediction. A state's shares are as our DFT code divides it among the atoms, and another division would give other shares.", "caution": "Some of these results are doubtful; see the notes after them.", "zero_of_the_shifts": "The blank only adds HfO₂ to HfO₂, which should shift nothing, yet its vacuum step lies 0.26 ± 0.05 V from that of the stack with no layer, for an unknown cause. So the zero of these shifts is unsure by about that much, and those from the blank were mostly more negative than the measured ones.", "threshold_shift_of_all_cells_V": {"mean": -0.916, "standard_error": 0.079, "cells": 127, "mean_from_the_stack_with_no_layer": -0.652}, "r2SCAN": {"vacuum_step_hafnia_less_silica_eV": 0.154, "slab_gap_eV": 3.902, "highest_filled_state_shares": {"Si": 0.0, "O": 0.95, "Hf": 0.05, "Nd": 0.0, "Sr": 0.0}, "lowest_empty_state_shares": {"Si": 0.12, "O": 0.63, "Hf": 0.01, "Nd": 0.23, "Sr": 0.01}, "threshold_shift_V": -1.847, "largest_force_left_eV_per_angstrom": 1.251, "dopants": {"Nd": {"effective_coordination_number": 5.11, "oxygen_bond_angstrom": 2.372, "share_of_its_oxygens_on_Si": 0.85, "share_of_its_oxygens_on_Hf": 0.26}, "Sr": {"effective_coordination_number": 4.85, "oxygen_bond_angstrom": 2.512, "share_of_its_oxygens_on_Si": 0.55, "share_of_its_oxygens_on_Hf": 0.73}}, "Si_O_Si_bridges": 37, "oxygens_on_one_Si": 22, "O_O_bonds": 0}, "structure_from_the_learned_potentials": {"cell_angstrom": [10.5, 10.5, 29.0], "elements": "Si O O O O O Si O O O O O Si Si O Si O O O Si O O O Si O Si Si Si O O Si Si O Si Si Si O O O Si Si O Si O O Si O O O O O Si O Si O O O O Si O Si O Si O O O O O O O O O O O O O O O Hf Hf O O O O O Hf Hf Hf Hf O O O O O O O Hf O Hf Hf O Hf O Hf Hf O O O O O Hf O O O O O O Hf O O O Hf O O Hf Hf O Hf O O Hf O Hf Hf O Hf O O O O O O Hf Hf Nd O O O Nd Nd O Nd Nd O Sr O O O Sr O O Nd O", "tags": "1101111100111111100001001000011101100010000010000010101010100010111001111112221212212121112122112122222122211121121221121211111222122122111222111111111111111111111", "positions_angstrom": [[0.171, 2.188, 11.582], [1.077, 3.467, 11.847], [5.498, 1.942, 7.691], [6.67, 0.432, 10.925], [9.344, 2.356, 12.508], [3.367, 7.659, 10.132], [2.464, 6.591, 9.386], [3.62, 3.701, 12.043], [8.62, 5.064, 6.591], [3.021, 6.167, 7.897], [1.036, 0.055, 14.402], [6.667, 6.12, 11.447], [5.965, 9.509, 10.814], [8.782, 3.824, 13.03], [7.213, 3.566, 13.457], [5.243, 0.665, 15.734], [6.537, 8.611, 12.088], [2.45, 4.68, 5.688], [6.457, 4.384, 7.92], [3.416, 8.642, 6.152], [3.221, 0.674, 7.331], [8.135, 5.736, 9.232], [1.993, 8.897, 6.948], [6.089, 3.212, 6.869], [1.965, 5.694, 12.872], [8.752, 9.887, 7.213], [2.376, 6.126, 6.382], [6.188, 8.374, 7.703], [5.011, 3.895, 5.865], [4.407, 9.759, 11.351], [2.31, 4.583, 11.756], [6.685, 7.092, 12.744], [9.232, 0.253, 5.914], [7.61, 5.065, 10.645], [1.773, 6.624, 16.253], [0.744, 7.982, 7.475], [3.233, 3.182, 7.684], [9.786, 8.64, 7.386], [1.092, 7.559, 9.02], [7.53, 5.58, 7.707], [8.826, 3.444, 6.492], [0.48, 1.343, 7.531], [0.002, 1.269, 5.972], [3.533, 9.895, 5.122], [2.154, 5.265, 10.252], [3.462, 3.5, 6.084], [7.404, 2.807, 6.021], [4.726, 8.61, 7.085], [8.807, 0.345, 8.532], [3.287, 2.171, 5.178], [9.603, 4.56, 14.166], [3.953, 1.818, 8.233], [8.88, 4.852, 11.711], [2.821, 0.724, 5.725], [3.795, 1.446, 9.76], [9.991, 2.781, 5.564], [5.96, 1.625, 14.484], [9.069, 2.975, 8.034], [6.311, 3.216, 14.814], [6.768, 6.92, 7.285], [9.789, 1.638, 8.591], [0.836, 6.633, 6.544], [0.634, 10.028, 12.947], [7.237, 9.408, 7.039], [5.39, 6.888, 13.707], [10.351, 1.969, 10.027], [0.949, 0.787, 11.904], [3.229, 7.18, 5.471], [1.272, 0.677, 5.21], [6.544, 0.372, 16.707], [4.028, 1.589, 16.229], [6.088, 8.742, 9.327], [9.192, 7.195, 18.09], [1.608, 0.484, 19.082], [9.104, 8.824, 20.232], [10.3, 5.316, 23.829], [2.242, 5.322, 23.868], [7.811, 3.574, 22.06], [0.192, 0.241, 16.244], [1.094, 0.067, 23.449], [6.42, 8.832, 19.153], [10.337, 3.566, 21.872], [2.244, 8.816, 23.868], [1.599, 3.294, 18.869], [5.044, 5.328, 23.81], [10.335, 10.457, 19.801], [3.675, 8.821, 22.334], [2.821, 1.767, 18.058], [2.587, 5.119, 18.664], [4.0, 8.852, 20.229], [5.046, 1.827, 23.812], [1.401, 1.799, 16.604], [10.336, 7.068, 21.872], [5.085, 7.073, 21.852], [1.108, 8.634, 19.863], [9.213, 0.172, 18.067], [8.928, 5.324, 22.356], [6.475, 1.873, 19.079], [8.927, 1.824, 22.356], [1.095, 7.069, 23.451], [7.813, 7.076, 22.061], [6.336, 0.076, 23.444], [5.044, 8.825, 23.808], [2.538, 8.859, 18.507], [1.096, 3.568, 23.451], [2.556, 0.068, 22.05], [5.084, 3.571, 21.856], [2.984, 7.417, 15.488], [9.172, 3.404, 18.028], [4.025, 7.077, 18.22], [6.337, 3.575, 23.443], [9.507, 1.814, 20.261], [6.878, 7.322, 16.665], [7.484, 5.326, 23.873], [4.04, 1.788, 20.144], [2.559, 3.571, 22.054], [10.3, 8.824, 23.828], [7.976, 8.641, 17.628], [8.993, 9.162, 15.927], [2.246, 1.817, 23.868], [3.974, 10.416, 18.189], [6.337, 7.076, 23.44], [6.243, 5.334, 19.247], [3.885, 5.314, 20.236], [5.34, 7.069, 19.715], [10.248, 3.685, 19.728], [1.427, 9.376, 16.969], [3.676, 1.82, 22.336], [7.487, 1.827, 23.878], [7.809, 0.077, 22.062], [5.361, 3.548, 19.68], [7.484, 8.827, 23.874], [3.675, 5.323, 22.336], [5.254, 0.07, 19.677], [2.556, 7.071, 22.049], [8.927, 8.826, 22.355], [9.106, 5.319, 20.264], [8.962, 1.323, 15.681], [2.477, 5.121, 16.488], [5.084, 0.074, 21.855], [10.304, 1.818, 23.825], [10.335, 0.064, 21.869], [10.29, 7.053, 19.751], [8.023, 1.867, 17.392], [2.548, 9.775, 10.136], [4.992, 4.115, 14.848], [8.026, 7.141, 13.616], [1.042, 5.443, 19.882], [5.012, 6.17, 16.066], [3.72, 8.476, 13.512], [4.059, 3.614, 18.172], [5.457, 2.322, 11.48], [7.832, 9.99, 14.267], [5.0, 9.816, 14.873], [8.818, 5.379, 16.462], [0.387, 6.607, 15.46], [1.66, 8.914, 12.328], [9.669, 9.394, 12.919], [2.637, 3.242, 14.86], [1.547, 6.933, 17.876], [7.12, 3.388, 16.205], [10.335, 6.745, 13.254], [6.88, 3.662, 10.504]]}, "structure_after_r2SCAN": {"cell_angstrom": [10.5, 10.5, 29.0], "elements": "Si O O O O O Si O O O O O Si Si O Si O O O Si O O O Si O Si Si Si O O Si Si O Si Si Si O O O Si Si O Si O O Si O O O O O Si O Si O O O O Si O Si O Si O O O O O O O O O O O O O O O Hf Hf O O O O O Hf Hf Hf Hf O O O O O O O Hf O Hf Hf O Hf O Hf Hf O O O O O Hf O O O O O O Hf O O O Hf O O Hf Hf O Hf O O Hf O Hf Hf O Hf O O O O O O Hf Hf Nd O O O Nd Nd O Nd Nd O Sr O O O Sr O O Nd O", "tags": "1101111100111111100001001000011101100010000010000010101010100010111001111112221212212121112122112122222122211121121221121211111222122122111222111111111111111111111", "positions_angstrom": [[0.282, 2.122, 11.554], [1.238, 3.364, 11.815], [5.498, 1.942, 7.691], [6.66, 0.456, 10.781], [9.44, 2.348, 12.402], [3.523, 7.514, 10.076], [2.488, 6.549, 9.382], [3.738, 3.819, 11.968], [8.62, 5.064, 6.591], [3.021, 6.167, 7.897], [1.463, -0.944, 14.07], [6.701, 5.999, 11.258], [6.018, 9.511, 10.76], [8.847, 3.788, 12.869], [7.257, 3.498, 13.146], [5.448, 0.392, 15.134], [6.797, 8.555, 11.847], [2.45, 4.68, 5.688], [6.457, 4.384, 7.92], [3.416, 8.642, 6.152], [3.221, 0.674, 7.331], [8.244, 5.735, 9.158], [1.993, 8.897, 6.948], [6.089, 3.212, 6.869], [1.925, 5.742, 12.743], [8.752, 9.887, 7.213], [2.376, 6.126, 6.382], [6.188, 8.374, 7.703], [5.011, 3.895, 5.865], [4.474, 9.627, 11.314], [2.351, 4.602, 11.691], [6.642, 7.035, 12.488], [9.232, 0.253, 5.914], [7.749, 5.0, 10.535], [2.12, 6.344, 15.994], [0.744, 7.982, 7.475], [3.233, 3.182, 7.684], [9.786, 8.64, 7.386], [1.163, 7.588, 9.011], [7.53, 5.58, 7.707], [8.826, 3.444, 6.492], [0.48, 1.343, 7.531], [0.002, 1.269, 5.972], [3.533, 9.895, 5.122], [2.11, 5.207, 10.177], [3.462, 3.5, 6.084], [7.404, 2.807, 6.021], [4.726, 8.61, 7.085], [8.807, 0.345, 8.532], [3.287, 2.171, 5.178], [9.548, 4.499, 14.097], [3.953, 1.818, 8.233], [9.017, 4.88, 11.614], [2.821, 0.724, 5.725], [3.823, 1.404, 9.747], [9.991, 2.781, 5.564], [5.985, 1.518, 13.941], [9.069, 2.975, 8.034], [6.5, 2.988, 14.527], [6.768, 6.92, 7.285], [9.789, 1.638, 8.591], [0.836, 6.633, 6.544], [0.744, 9.723, 12.588], [7.237, 9.408, 7.039], [5.237, 6.86, 13.269], [10.44, 1.906, 10.007], [0.98, 0.751, 12.014], [3.229, 7.18, 5.471], [1.272, 0.677, 5.21], [6.814, 0.13, 15.987], [4.241, 1.249, 15.715], [6.071, 8.747, 9.284], [9.774, 6.593, 17.699], [2.322, 0.022, 18.804], [9.729, 8.289, 19.599], [10.969, 4.778, 23.283], [2.912, 4.784, 23.322], [8.48, 3.036, 21.514], [0.472, -0.391, 15.821], [1.764, -0.471, 22.903], [7.033, 8.446, 18.842], [11.006, 3.028, 21.325], [2.913, 8.278, 23.322], [2.073, 2.855, 18.155], [5.713, 4.79, 23.264], [10.976, 9.931, 19.223], [4.344, 8.283, 21.788], [3.265, 1.284, 17.58], [3.201, 4.643, 18.196], [4.585, 8.343, 19.675], [5.715, 1.29, 23.266], [1.721, 1.084, 16.205], [11.006, 6.53, 21.326], [5.754, 6.535, 21.305], [1.782, 8.155, 19.638], [9.531, -0.312, 17.625], [9.597, 4.786, 21.81], [7.002, 1.313, 18.531], [9.596, 1.286, 21.81], [1.764, 6.531, 22.904], [8.482, 6.538, 21.514], [7.004, -0.462, 22.897], [5.713, 8.288, 23.262], [3.072, 8.443, 18.18], [1.765, 3.03, 22.904], [3.226, -0.47, 21.504], [5.753, 3.033, 21.309], [3.214, 7.38, 15.377], [9.606, 2.801, 17.571], [4.514, 6.529, 17.766], [7.006, 3.037, 22.897], [10.162, 1.271, 19.728], [7.156, 6.82, 16.836], [8.153, 4.788, 23.327], [4.631, 1.293, 19.632], [3.228, 3.033, 21.507], [10.969, 8.286, 23.282], [8.646, 8.134, 17.498], [9.28, 8.515, 15.579], [2.915, 1.28, 23.322], [4.499, 9.909, 17.616], [7.006, 6.538, 22.894], [6.926, 4.738, 18.749], [4.572, 4.764, 19.697], [6.031, 6.538, 19.055], [10.832, 3.138, 19.203], [1.357, 8.936, 17.123], [4.345, 1.283, 21.79], [8.156, 1.289, 23.332], [8.478, -0.46, 21.516], [5.909, 3.035, 19.16], [8.153, 8.289, 23.328], [4.344, 4.785, 21.79], [5.785, -0.418, 19.155], [3.225, 6.533, 21.503], [9.596, 8.289, 21.808], [9.768, 4.791, 19.702], [9.356, 0.705, 15.173], [2.95, 4.913, 16.04], [5.752, -0.464, 21.309], [10.973, 1.28, 23.278], [11.004, -0.474, 21.323], [11.048, 6.517, 19.243], [8.412, 1.338, 16.908], [2.778, 9.624, 9.857], [5.299, 3.999, 14.76], [7.85, 7.034, 13.555], [1.736, 4.852, 19.504], [5.323, 6.202, 15.541], [3.488, 8.322, 13.206], [4.561, 3.097, 17.687], [5.556, 2.358, 11.275], [7.944, 9.439, 14.05], [5.169, 9.551, 14.298], [8.853, 4.826, 16.511], [0.697, 6.298, 15.319], [1.702, 8.822, 11.636], [9.771, 9.122, 12.627], [2.968, 3.059, 14.534], [2.01, 6.524, 17.642], [7.459, 2.873, 15.79], [10.243, 6.634, 13.371], [7.147, 3.544, 10.336]]}, "notes_on_the_results": {"known_limit": "Where our DFT code holds a lanthanide's 4f shell in the core, it uses pslibrary's PAW files with an added f projector. That projector was set by agreement with VASP, so a repeat in VASP isn't wholly independent. "}, "run_times": ["melt and quench of 2 cells with the learned potential PET-MAD, 64 runs (163 atoms): 2,033 to 6,012 s each on 4 vCPUs (AMD EPYC, Intel Xeon).", "r²SCAN relaxation in our DFT code, 127 runs (163 atoms): 137 to 803 s each on 16 vCPUs (AMD EPYC, Intel Xeon).", "HSE06 single point in our DFT code, 4 runs (163 atoms): 498 to 912 s each on 16 vCPUs (AMD EPYC, Intel Xeon)."]}